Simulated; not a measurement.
{"formula": "C5H5CoN2S2", "space_group": "P2_1/c", "property": "effective masses", "method": {"name": "r²SCAN+rVV10 without spin–orbit coupling or phonons, as the bare bands' conductivity masses, averaged over each edge's carriers at 300 K", "program": "The DFT code and BoltzTraP2 26.3.1"}, "notes": ["A carrier's mass is the harmonic mean over directions.", "The distance to the next band is the least at one k-point, among the states within 0.1 eV of the edge.", "Coordinates of k are in the reciprocal axes of the conventional cell."], "caution": "Some of these results are doubtful; see the notes after them.", "values": {"electron_mass_mₑ": 5.5, "electron_masses_by_direction_mₑ": {"at 6° from c": 2.3, "at 6° from the normal to the bc plane": 14, "along b": 25}, "electron_density_of_states_mass_mₑ": 8.6, "effective_density_of_conduction_states_at_300_K_per_cm3": 6.4e+20, "conduction_bottom_at": "near k = (0.25, 0.03, −0.55)", "distance_to_the_next_conduction_band_eV": 0.0, "hole_mass_mₑ": 6.8, "hole_masses_by_direction_mₑ": {"at 3° from [101]": 2.9, "at 10° from [10−1]": 20, "along b": 23}, "hole_density_of_states_mass_mₑ": 7.8, "effective_density_of_valence_states_at_300_K_per_cm3": 5.5e+20, "valence_top_at": "zone-boundary point k = (0.5, 0, 0)", "distance_to_the_next_valence_band_eV": 0.0}, "structure": {"cell": {"a": 5.741, "b": 17.442, "c": 7.171, "beta": 105.09}, "sites": [["Co", "4e", 0.1826, 0.1327, 0.1324], ["C", "4e", 0.1931, 0.1672, 0.4096], ["C", "4e", 0.2743, 0.0901, 0.4039], ["C", "4e", 0.341, 0.2149, 0.3292], ["C", "4e", 0.479, 0.0908, 0.3255], ["C", "4e", 0.4824, 0.6679, 0.2244], ["N", "4e", 0.053, 0.5823, 0.7733], ["N", "4e", 0.1002, 0.6737, 0.4977], ["H", "4e", 0.0371, 0.1854, 0.4555], ["H", "4e", 0.1888, 0.0396, 0.4429], ["H", "4e", 0.3173, 0.2241, 0.8042], ["H", "4e", 0.3509, 0.6864, 0.2992], ["H", "4e", 0.4225, 0.5413, 0.203], ["S", "4e", 0.1928, 0.0638, 0.9012], ["S", "4e", 0.2172, 0.6456, 0.7075]], "relaxed_in": "r²SCAN+rVV10", "starting_structure": "a measured one from the Crystallography Open Database"}, "ground_state": {"method": "r²SCAN+rVV10", "program": "dft", "energy_above_hull_meV_per_atom": 399, "magnetic_order": "none"}, "notes_on_the_results": {"notes": ["HSE06 puts the conduction bottom at zone-boundary point k = (0.5, 0, −0.5), so the electrons' masses may differ from these.", "The remaining notes are on the crystal's structure and ground state.", "In our tests on crystals of molecules, so narrow a gap in r²SCAN+rVV10 was typically 40 to 50% narrower than HSE06's."], "on_the_method": {"known_error": "We have no test on crystals of molecules or on bands as narrow as its electrons' and holes', whose masses depend strongly on the functional, and whose real carriers often hop as small polarons."}}, "run_times": {"this_property": ["r²SCAN+rVV10 single point with band energies, 5 runs (60 atoms, 16 k-points): from 13 s (bands at 1 k-point) to 4.0 min (bands at 320 k-points) on 16 vCPUs (Intel Xeon), summing to 8.0 min.", "BoltzTraP2, band interpolation and Boltzmann transport (60 atoms, 16 bands, 197 irreducible k-points): 6 s on 4 vCPUs (AMD EPYC).", "Together these used 2.1 vCPU-hours."]}}